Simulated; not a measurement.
{"formula": "Hf3CN2", "space_group": "Immm", "property": "surface energy and work function", "of": {"face": "(0 1 1)", "termination": "half a plane of Hf, with N at 0.69 Å, Hf at 1.39 Å and C at 2.06 Å beneath it as cut"}, "method": {"name": "r²SCAN on a slab", "program": "dft", "known_error": "In our r²SCAN tests, work functions were 0.2 eV too low on average and up to 0.7 (37 faces of 16 crystals), and five elements' mean surface energies within 21% of measurement; compounds' are untested."}, "notes": ["The surface stress is rough: in our test on one face of a metal, it went from 0.8 to 1.9 N/m with the mesh and the thickness.", "The cut leaves half of one plane on each side, and a face that ends in a whole plane can have very different values.", "The cut breaks 46.2 Hf–Hf (3.21 to 3.27 Å), 23.1 Hf–N (2.28 Å) and 5.8 Hf–C (2.28 Å) bonds per nm², for the two new faces together.", "The slab is bare and stoichiometric. A learned potential (PET-OMat) chose its cut and starting positions, from which r²SCAN relaxed it. A reconstruction may have been missed, and no other thickness was tried.", "The values leave out spin–orbit coupling."], "structure": {"cell": {"a": 3.228, "b": 4.558, "c": 9.705}, "sites": [["Hf", "2a", 0, 0, 0], ["Hf", "4i", 0, 0, 0.3368], ["C", "2d", 0.5, 0, 0.5], ["N", "4j", 0.5, 0, 0.166]], "relaxed_in": "r²SCAN", "starting_structure": "a calculated one from the Alexandria database", "slab": {"atoms": 48, "thickness_A": 16.5, "surface_cell": {"a": 5.6, "b": 6.46, "gamma": 106.8}}}, "values": {"surface_energy_J_per_m2": 2.71, "work_function_eV": 3.09, "tensile_surface_stress_averaged_over_directions_N_per_m": 0.6, "outer_atoms_move_out_from_slab_middle_A": {"Hf": -0.17}}, "ground_state": {"method": "r²SCAN", "program": "dft", "energy_above_hull_meV_per_atom": 2, "magnetic_order": "none"}, "notes_on_the_results": {"notes": ["Another cut of this face gives 2.49 J/m², as the mean of its two sides."]}, "run_times": {"this_property": ["The learned potential PET-OMat, first guess at the structure, which DFT may not use (6 atoms): 8 s on 4 vCPUs (AMD EPYC).", "The learned potential PET-OMat, screening and relaxations of candidate slabs, 3 runs (at most 112 atoms): from 28 s (1 face) to 2.3 min (14 faces) on 16 vCPUs (AMD EPYC), summing to 3.4 min.", "r²SCAN relaxation in a fixed cell, 4 runs (cell with vacuum): from 23 s (18 atoms, 96 k-points, 5 steps) to 2.1 min (48 atoms, 42 k-points, 6 steps) on 16 vCPUs (AMD EPYC), summing to 4.5 min.", "r²SCAN single point, 7 runs: from 20 s (18 atoms, 204 k-points, cell with vacuum) to 3.0 min (48 atoms, 90 k-points, cell with vacuum) on 16 vCPUs (AMD EPYC), summing to 6.4 min.", "r²SCAN single point (6 atoms, 2,720 k-points): 90 s on 4 vCPUs (AMD EPYC).", "Together these used 3.9 vCPU-hours.", "These runs were for 4 cuts of its faces together."]}}